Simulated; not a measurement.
{"step": "CHCHCHCC* → CHCHCH* + C2*", "covered_by": "Si*, 20 in the cell, or 19.1 a nm²", "face": "δ-Ni₂Si(100)", "about": "Part of a network of reactions for the thermal atomic layer deposition of Ni2Si on itself. The slab was cut from the crystal at rev-vdW-DF2's lattice (a = 5.016, b = 3.715, c = 7.040 Å), and is 6.9 Å thick, with its lowest 44% of atoms held and Ni outermost. In rev-vdW-DF2 it had the lowest surface energy, by only 1 to 3%, of 57 endings of 9 low-index faces that aren't polar, each in its smallest cell, at chemical potentials midway between those of the film's equilibria with its two neighbouring solids. In rev-vdW-DF2's tests of this slab with Cl, CO and an adatom, a finer k-mesh than the energies' moved an energy of adsorption by up to 0.007 eV (0.5%), a wider cell (where the site was the same) by 0.009 eV (0.7%), and more held layers by 0.07 eV (5.0%), where the percentages are of those energies' mean size. The film is taken to be this form of the crystal, though it may grow in another, or be amorphous.", "method": "Plane-wave PAW DFT in our DFT code. rev-vdW-DF2 made the structures and vibrations, from starts that learned potentials proposed, and r²SCAN+rVV10, optB88-vdW and RPBE are single points on those structures. optB88-vdW is close kin to rev-vdW-DF2, so their agreement shows little. RPBE has no dispersion, so it binds large fragments too weakly, to the slab and to each other. A star marks what is adsorbed. Energies are electronic, with no zero-point energy unless they say so. PET-MAD ran with D3 dispersion. The slab is Ni48Si24, with its lowest 32 atoms held, in a cell of 1.05 nm² by 27.5 Å, with a dipole correction. Its k-mesh is 2×2 shifted for structures and 3×3 for energies, which are extrapolated from a Gaussian smearing of 0.2 eV. Each energy had a search for lower electronic states. rev-vdW-DF2's also tested for a magnet, and the other methods have spin only where it found one. In a bond or a structure the slab's atoms are marked (s) and the layer's (l), and z is from the slab's highest atom under the layer alone. Atoms count as bonded within 1.22 times the sum of their covalent radii plus 0.1 Å, and hollows of different stacking aren't told apart. Wavenumbers are with the slab held still, so by the reduced mass the stretch of a bond to one of its atoms is too low, by up to about half where that atom is much the lighter. The layer is held still too, so the stretch of a heavy atom's bond to one of its light atoms can be several times too low. The layer serves as the surface. Its atoms stay near their places in the lowest arrangement found in which all touch the slab, and none of the slab's moves by over about 1.8 Å. Each energy is taken against that layer alone. Whatever the equation names is added to the whole layer. Whether such a layer would form, or last at a process's temperature, isn't tested here. Each reactant and product is at its lowest found, in a cell of its own with the whole layer.", "the_layer_alone_in_rev-vdW-DF2": {"copies_by_their_bonds": {"Si to 1 Ni": 7, "Si to 2 Ni": 4, "Si to 3 Ni and 2 Si": 3, "Si to 2 Ni and 1 Si": 2, "Si to 3 Ni and 3 Si": 2, "Si to 3 Ni": 1, "Si to 3 Ni and 1 Si": 1}, "contacts_of_bonding_length_between_copies": {"Si–Si": 38}, "it_rebuilds_the_face": "It moves atoms of the slab by up to about 1.0 Å."}, "search": "The learned potential PET-MAD began 18 scans and 40 guesses with the bonds half made, and refined the lowest. DFT tried 2 of its lowest paths, and a lower one may exist. Moves between sites are taken to be faster than the step.", "known_errors": ["Against 15 barriers of small molecules on Ru, Rh, Ir and NiAl, derived from measurements (three are those of functionals that match molecular beams, one of them RPBE), the mean absolute error was 0.41 eV (46% of the mean size) in rev-vdW-DF2, 0.50 (55%) in r²SCAN+rVV10, 0.35 (39%) in optB88-vdW and 0.16 (18%) in RPBE. On average rev-vdW-DF2 put the 7 from the gas 0.56 eV (77%) too low, the 5 splittings on the surface 0.29 eV (31%) too low and the 3 recombinations 0.28 eV (22%) too high. In rev-vdW-DF2, 29 differences between them of over 0.2 eV (0.87 on average) were 58% off, and 86% had the right sign. So rev-vdW-DF2 missed our pass mark (0.2 eV and 25%, with differences under 50% off and 85% right in sign). RPBE met it. Trends between faces are barely tested. No measured case had a halogen, a precursor or a large ligand, or was on Mo or a silicide.", "That check is of clean faces. Among spectators only two values were checked, water's binding among O on Ru and CO's barrier to burning among O on Rh (with 0.44 of a layer, against the measured 0.5), and the mean absolute error was 0.18 eV (20% of the mean size) in rev-vdW-DF2, 0.33 (37%) in r²SCAN+rVV10, 0.18 (21%) in optB88-vdW and 0.27 (30%) in RPBE. These are too few for a pass.", "A lower arrangement may exist. A fragment that is no step's reactant has seldom had such a start.", "Of 161 random states and tops on covered faces, a search twice as long from another seed found one lower by over 0.1 eV for 29 (18%), by 1.12 eV at most, and only a higher one for 25. It found one for 1 of the 2 that had none.", "In 14 random cases with no spin in the narrower cells, VASP's r²SCAN+rVV10 gave the saddles' heights over their two ends within 0.008 eV of this program's on average (1.0% of their mean size), and 0.04 eV at worst."], "outcome": "The top is a saddle that was converged on DFT's forces, with a negative curvature along its mode. DFT relaxations from its two sides gave the structures before and after it. Those could stop at 0.05 eV/Å, so either may be a shelf and no true minimum.", "top_above_the_reactants_eV": {"covered": {"rev-vdW-DF2": 1.44, "r²SCAN+rVV10": 1.32, "optB88-vdW": 1.48, "RPBE": 1.16, "range": "0.32 eV, 24% of their mean size (0.16 eV without RPBE)"}, "clean": {"rev-vdW-DF2": 1.33, "r²SCAN+rVV10": 1.47, "optB88-vdW": 1.34, "RPBE": 1.22}}, "top_above_the_products_eV": {"covered": {"r²SCAN+rVV10": 1.71, "optB88-vdW": 2.19, "RPBE": 1.67}, "clean": {"rev-vdW-DF2": 0.98, "r²SCAN+rVV10": 1.14, "optB88-vdW": 0.94, "RPBE": 1.0}}, "reaction_energy_eV": {"covered": {"rev-vdW-DF2": -0.42, "r²SCAN+rVV10": -0.39, "optB88-vdW": -0.71, "RPBE": -0.51, "range": "0.32 eV, 63% of their mean size (0.32 eV without RPBE)", "signs": "agree"}, "clean": {"rev-vdW-DF2": 0.35, "r²SCAN+rVV10": 0.33, "optB88-vdW": 0.4, "RPBE": 0.22}}, "rise_of_the_top_from_the_clean_face_eV": {"r²SCAN+rVV10": -0.1, "optB88-vdW": -0.53, "RPBE": -0.24, "signs": "agree"}, "rates": {"about": "By transition-state theory, at kT/h over the highest in free energy of the top and the two sides, with no tunnelling, diffusion or count of equivalent paths. Where two fragments meet, a constant is per site, and is to be multiplied by both coverages. The adsorbate's atoms vibrate harmonically on a rigid slab, with imaginary modes and those under 50 cm⁻¹ raised to that, which understates the entropy of what is loosely bound. They leave out the layer's own vibrations and the entropy of its arrangements.", "°C": [200, 300, 400], "forward": {"rev-vdW-DF2_zero_point_change_to_the_top_eV": -0.07, "rev-vdW-DF2_prefactor_over_the_top_at_300_°C_per_s": "2.5e+13", "log10_rate_constant_per_s": {"rev-vdW-DF2": [-1.2, 1.4, 3.3], "r²SCAN+rVV10": [0.0, 2.4, 4.1], "optB88-vdW": [-1.6, 1.1, 3.0], "RPBE": [1.7, 3.8, 5.3], "range": [3.3, 2.7, 2.3], "range_without_RPBE": [1.6, 1.3, 1.1]}}, "backward": {"rev-vdW-DF2_zero_point_change_to_the_top_eV": -0.05, "rev-vdW-DF2_prefactor_over_the_top_at_300_°C_per_s": "1.7e+13", "log10_rate_constant_per_s": {"rev-vdW-DF2": [-6.0, -2.6, -0.2], "r²SCAN+rVV10": [-4.5, -1.4, 0.8], "optB88-vdW": [-9.6, -5.5, -2.7], "RPBE": [-4.1, -1.0, 1.2], "range": [5.5, 4.5, 3.9], "range_without_RPBE": [5.1, 4.1, 3.5]}}}, "in_rev-vdW-DF2": {"apart": {"CHCHCHCC*": "C to 3 Si; C to 2 Si (×2)", "CHCHCH*": "C to 1 Si; C to 2 Si", "C2*": "C to 2 Si; C to 3 Si"}, "along_the_path": {"before": {"eV_against_the_top_on_the_structures_mesh": -1.28, "parting_C2–C3_Å": 1.51, "bonded": "C to 2 Si; C to 1 Si (×3)"}, "top": {"eV_against_the_top_on_the_structures_mesh": 0.0, "parting_C2–C3_Å": 2.19, "bonded": "C to 2 Si (×2); C to 1 Si (×2)"}, "after": {"eV_against_the_top_on_the_structures_mesh": -1.39, "parting_C2–C3_Å": 3.04, "bonded": "C to 2 Si (×2); C to 1 Si (×2)"}}, "at_the_top": {"bonds_to_the_slab_Å": {"C1–Si(l)": [1.86, 1.87], "C2–Si(l)": [1.87, 1.97], "C3–Si(l)": [1.85], "C7–Si(l)": [1.84]}, "own_bonds_Å": {"C1–C2": 1.39, "C3–H4": 1.1, "C3–C5": 1.44, "C5–H6": 1.1, "C5–C7": 1.37, "C7–H8": 1.09}, "bader_charge_e": -3.88, "bader_charges_e": {"C1": -1.4, "C2": -1.14, "C3": -0.69, "H4": 0.05, "C5": -0.01, "H6": 0.04, "C7": -0.78, "H8": 0.04}, "work_function_eV": {"the_layer_alone": 4.57, "with_it": 4.12}, "wavenumbers_cm-1": "339i 98 196 264 323 401 470 502 542 639 655 703 731 754 899 1006 1078 1185 1224 1297 1456 2982 3013 3096", "structure_Å": "C1 0.00 0.00 1.79; C2 -0.94 0.61 2.61; C3 -0.88 1.57 4.59; H4 0.05 1.51 5.16; C5 -2.08 1.06 5.20; H6 -2.14 1.19 6.29; C7 -3.11 0.44 4.54; H8 -4.01 0.15 5.07; Si(l) -0.62 -1.32 0.63; Si(l) 1.53 0.82 1.13; Si(l) -2.70 0.02 2.80; Si(l) -0.78 2.53 3.01"}}, "doubts": ["Some of these results are doubtful; see the notes after them."], "notes_on_the_results": {"doubts": ["CHCHCHCC* moves an atom of the slab or the layer by 1.51 Å, so it doesn't simply lie on the face as that was cut.", "In rev-vdW-DF2 2 of 5 starts of CHCHCHCC* didn't stay as they were. The lowest of those left the surface or changed its bonds, 0.27 eV below the given state, which may be short-lived.", "CHCHCH* moves distant atoms of the slab or the layer by up to 0.93 Å, so its energy may include a change of the face itself.", "In rev-vdW-DF2 1 of 2 starts of CHCHCH* didn't stay as they were. The lowest of those moved an atom of the surface by 1.6 Å, 0.05 eV above the given state.", "C2* moves distant atoms of the slab or the layer by up to 0.44 Å, so its energy may include a change of the face itself.", "In rev-vdW-DF2 4 of 5 starts of C2* didn't stay as they were. The lowest of those moved an atom of the surface by 1.9 Å, 1.23 eV below the given state, which may be short-lived.", "The top moves an atom of the slab or the layer by 1.15 Å, so it doesn't simply lie on the face as that was cut."]}, "run_times": ["a search for a fragment's layers with the learned potential PET-MAD (97 atoms): 3,870 s on 16 vCPUs (AMD EPYC).", "anneals by molecular dynamics, and relaxations with a learned potential, and not DFT (92 atoms): 130 s on one shared H100.", "relaxations with a learned potential, and not DFT (92 atoms): 2 s on one shared H100.", "rev-vdW-DF2 relaxation of a slab in our DFT code, 5 runs (92 atoms): 79 to 252 s each on 16 vCPUs (AMD EPYC, Intel Xeon).", "rev-vdW-DF2 single point on a slab in our DFT code, with a search for lower electronic states, 4 runs (92 to 100 atoms): 63 to 456 s each on 16 vCPUs (AMD EPYC, Intel Xeon).", "a search for a fragment's poses with the learned potential PET-MAD (100 atoms): 952 s on 16 vCPUs (AMD EPYC).", "a search for a step's saddles with the learned potential PET-MAD (100 atoms): 1,241 s on 16 vCPUs (Intel Xeon).", "rev-vdW-DF2 search for a saddle and its ends in our DFT code, with the learned potential PET-MAD choosing the steps (100 atoms): 4,100 s on 16 vCPUs (Intel Xeon).", "r²SCAN+rVV10 single point on a slab in our DFT code, with a search for lower electronic states, 2 runs (92 to 100 atoms): 202 to 497 s each on 16 vCPUs (AMD EPYC, Intel Xeon).", "optB88-vdW single point on a slab in our DFT code, with a search for lower electronic states, 2 runs (92 to 100 atoms): 49 to 73 s each on 16 vCPUs (AMD EPYC).", "RPBE single point on a slab in our DFT code, with a search for lower electronic states, 2 runs (92 to 100 atoms): 78 to 95 s each on 16 vCPUs (Intel Xeon).", "rev-vdW-DF2 force constants of an adsorbate by finite differences in our DFT code, 2 runs (100 atoms): 508 to 856 s each on 16 vCPUs (AMD EPYC, Intel Xeon)."]}